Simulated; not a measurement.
{"film": "amorphous In–Sn–Zn oxide (In:Sn:Zn = 1:1:1)", "defect": "one added H", "series": "Added H atoms in amorphous In–Sn–Zn oxide (In:Sn:Zn = 1:1:1), from site to site", "method": "Plane-wave PAW DFT in our DFT code, at the one k-point (¼, ¼, ¼) and at the film's own fixed lattice. r²SCAN found the structures, with the middle of a smooth cutoff at 330 eV in the searches and then at 540 eV. HSE06, DD-PBE0 and HISS are single points at those structures, at 510 eV. DD-PBE0 has 1/ε∞ = 0.256 of exact exchange, by the film's calculated ε∞, and HISS is a double range-separated hybrid. An even number of electrons was relaxed without spin, and then tested for a lower magnetic state in r²SCAN, but in the hybrids only at saddles with a narrow gap. \"HSE06, relaxed\" is no single point, but has each structure converged again in HSE06. At each charge DFT relaxed starting structures about the site, and for a full shell that stayed there a learned potential proposed more. The lowest form at the site was taken, which needn't be the lowest in the cell. Where hops were searched, it then settled, step by step, into any lower minimum that it reaches with its electrons kept, either over less than 0.2 eV or, if that minimum is no hop away, by a way no higher than its lowest hop. Values are for the settled form unless they say otherwise. H was searched throughout one sphere, of radius 3.5 Å about an O, so its forms lie at different places. At +1 it's a hydroxyl. At −1 it was searched as H⁻ on metal, and separately as a hydroxyl beside two electrons that metals trap within 4.2 Å of the H, and a level takes the lower of those in each method unless it says otherwise. That second search mostly began by drawing two metals together as the O between them made way, or by making room for a lone pair on any Sn, Sb or Ge. It had no learned potential, hops or settling, so how fast its form arises is unknown, and charge 0 wasn't started from it. A hop moves an O or H by over 1.5 Å to another site, or changes what an H is bonded to. It keeps any trapped electrons at every minimum and saddle on its way, and in r²SCAN has a barrier back of at least 0.15 eV. Its barrier is r²SCAN's highest saddle over the start, with no zero-point energy or correction for images. Where it has several, those within 0.1 eV of that one were tested too, and some lower ones, as where its prefactor is large. Its rate adds the waiting time over any of them that lengthens the wait by a quarter or more in some method. An untested one may still be the slowest. A rate is along that one way, and counts no time in any minimum but the start. A hop's end may fall further. A single hop may be undone, so these aren't the activation energies of diffusion. Climbing-image nudged elastic bands (NEBs) ran towards the likeliest neighbouring minima. A saddle was sought at each hump, and any that converged was relaxed down both sides, until saddles, or NEBs with no hump, joined the two ends, or a few rounds had run. The lowest hops found are given, with each sort of end in turn. Rates are from harmonic transition-state theory with quantum modes and no thermal expansion, times Skodje and Truhlar's tunnelling factor for a parabolic barrier. A prefactor is one saddle's rate divided by exp(−barrier/kT), so it includes the zero-point energy, which the barrier leaves out. Every method's rate has r²SCAN's prefactor, in which any other mode within 15 cm⁻¹ of zero counts as 15. The modes are the whole cell's, at the lower cutoff. Structures and charges are r²SCAN's. A metal counts as bonded to O and to H within 2.65 and 2.45 Å for In, 2.6 and 2.35 Å for Sn and 2.5 and 2.25 Å for Zn. A bond to O is broken or made if it passes that by 0.15 Å on both sides. Coordinates are in Å from the O, the vacant site, the H or the middle of two H.", "film's_making": "The film is modelled by 6 cubic and periodic cells of 150 atoms, with no surface and no hydrogen of their own. They're fully oxidised (In at +3, Sn at +4, Zn at +2), so no cation dopes them, and they have no carriers. A learned potential cooled each from a melt, at 30 K/ps from 1,900 to 700 K, at no pressure. Its cations began mixed at random, and cells so small can't show whether they would separate. 1 more of this film's cells was dropped for beginning to crystallise. r²SCAN relaxed the cells to zero pressure, though a cube keeps a shear stress, mostly of 1 to 2 GPa, and aged them: it put a vacancy (neutral, and +2) or a proton at each O, or a hydride beside each metal atom, relaxed, undid that and relaxed again, and kept forms that were over 0.04 eV lower with no O–O or metal–metal bond. A wider search can still find lower ones. A sputtered or ALD film isn't made so, and its structure may differ.", "known_errors": "A random sample of defects was repeated, across some tens of amorphous oxides of In or Sn with various other cations. At the same structures, 55 r²SCAN barriers differed in VASP by 0.04 eV (root mean square; 5% of their mean). Against the RPA at the same structures, 227 barriers differed by 14% of their mean in r²SCAN, 8% in HSE06, 7% in DD-PBE0 and 18% in HISS (root mean squares). On average r²SCAN's were 7% lower, and HISS's 7% higher. The following tests are of the same methods in amorphous In–Ga–Zn oxides, and not in this film. At 34 sites r²SCAN's search was repeated with twice the effort and another seed. Of their 50 lowest barriers, 37 stayed within 0.05 eV. The rest moved by a median of 24%, and three several-fold, mostly as the defect began in another form. At the full cutoff and with opposite finite differences, 12 hops' r²SCAN prefactors moved by 0.08 of a decade (root mean square; 20%), but the harmonic approximation itself wasn't tested. Converged again in cells eight times as large, in r²SCAN at the lower cutoff, 61 barriers moved by 0.10 eV (root mean square; 12% of their mean), and most where the defect rearranges the film widely. Nine more had saddles whose filled level lay over r²SCAN's conduction edge or within 0.3 eV of it, and at least four of those ionised. Even with their electrons kept at the defect, the nine fell by 25% on average (17% in HSE06 at those structures), and two by over 75%. ", "lab_check": "Nothing that this method gives for defects in this film has been checked against measurements. Against six measured amorphous oxides with Sn or Mg, HSE06's gaps were on average 31% too narrow, and HISS's and DD-PBE0's 12 and 15% off (root mean squares). What follows is of the same method in oxides of In, Ga and Zn alone. We found no measurement of single hops in a film, or of H⁻'s, so only H⁺'s long-range diffusion was tested. For H⁺ in crystalline In₂O₃, HSE06's diffusivity at 450 °C was 6 times the measured one, within our bar of 30 times, but its activation energy was 44% (0.21 eV) too high, which misses our bar of 25%. In amorphous InGaZnO₄, HSE06's diffusivity (a geometric mean of eight cells) was off from four measured ones by a factor of 12 (from the logarithms' root mean square), within the bar of 30, being about 12 times too low at 100 °C and 19 times too high at 400. Its activation energy was 54% (0.44 eV) over the slope through those four, which misses the bar of 25%, and the other methods' were 46 to 68% over. The search was widened after the first comparison, in which HSE06 had a factor of 14 and 61%. The four are from one study, by way of a later paper's figure, of films rich in H whose ratio we took to be 1:1:1, and don't lie on one line: deuterium's slope up to 200 °C is 0.89 eV, and H's from 300 °C is 1.29. In crystalline ZnO, where we set no bar as measured slopes disagree, HSE06's diffusivity at 300 °C was about 85 times two measured ones, which traps may lower. Models of films' anneals and transistors' drift that were built on like calculations have missed their tests against measurements.", "cell": {"atoms": "In20 Sn20 Zn20 O90", "side_Å": 12.39, "film's_density_g/cm³": 6.49}, "site": "cell 6, site 113, an O that was chosen at random, apart from its cell's others", "charges": [{"charge": "+1", "start": {"hydrogen_is": "a hydroxyl", "hydrogen": [{"nearest_O_Å": 1.016, "next_O_Å": 1.56, "between_those_O_Å": 2.58, "nearest_O's_metals": "Sn at 2.15 Å (6 O), In at 2.22 Å (6 O), In at 2.32 Å (6 O)", "Bader_charge_e": 0.62}]}, "search": "32 relaxations at neighbouring places, 41 NEBs and 43 saddles", "hops": [{"hop": "the proton moves to another O", "saddles_on_the_way": 2, "at_the_highest": "H turns on its O", "H_moves_Å": [3.37], "film's_change": {"furthest_move": "Zn by 0.93 Å", "move_over_0.5_Å": "1 Zn", "bonds_broken": "2 Zn–O", "bonds_made": "2 Zn–O"}, "saddle": {"its_unstable_mode_moves_most": "H", "hydrogen": [{"nearest_O_Å": 0.97, "next_O_Å": 2.36, "between_those_O_Å": 3.3, "nearest_O's_metals": "Sn at 2.13 Å (6 O), In at 2.15 Å (6 O)", "Bader_charge_e": 0.55}], "atoms_within_3.5_Å_of_the_moving_H_xyz": "H 0.00 0.00 0.00; O -0.64 0.43 0.59; Zn -0.42 -0.24 -2.12; O 1.95 -0.45 -1.26; Sn 0.83 0.91 2.06; O 0.05 1.66 -1.83; O 1.44 -1.00 1.78; In -2.31 -0.92 0.73; O 1.81 2.10 0.68; O -0.77 -2.43 -1.43; O -2.39 -0.37 -1.67; In 2.09 1.60 -1.34; In 2.73 -1.64 0.30; O -1.17 -2.49 1.68; Zn -0.23 -3.42 0.24; O -0.32 0.08 3.42", "imaginary_wavenumber_cm⁻¹": 243}, "end": {"hydrogen_is": "a hydroxyl", "hydrogen": [{"nearest_O_Å": 1.009, "next_O_Å": 1.65, "between_those_O_Å": 2.66, "nearest_O's_metals": "Sn at 2.11 Å (6 O), In at 2.15 Å (6 O)", "Bader_charge_e": 0.62}]}, "end_over_the_start_eV": {"r²SCAN": -0.25, "HSE06": -0.25, "DD-PBE0": -0.25, "HISS": -0.3, "HSE06, relaxed": -0.25}, "barrier_eV": {"r²SCAN": 0.8, "HSE06": 0.81, "DD-PBE0": 0.81, "HISS": 0.8, "HSE06, relaxed": 0.8}, "barrier's_range_across_methods": {"eV": 0.02, "percent_of_their_mean": 2}, "zero-point_change_eV": -0.02, "other_saddles_that_slow_it": [{"over_r²SCAN's_highest_eV": {"r²SCAN": -0.1, "HSE06": -0.11, "DD-PBE0": -0.1, "HISS": -0.04}, "imaginary_wavenumber_cm⁻¹": 976, "zero-point_change_eV": -0.11, "prefactor_THz": {"100 °C": 840.0, "250 °C": 320.0, "400 °C": 210.0}}], "rates": {"100 °C": {"prefactor_THz": 95.0, "log10_of_the_rate_per_second": {"r²SCAN": 3.1, "HSE06": 3.0, "DD-PBE0": 3.0, "HISS": 3.2, "HSE06, relaxed": 3.2}, "range_in_decades": 0.2, "H's_rate_over_D's": 1.0}, "250 °C": {"prefactor_THz": 110.0, "log10_of_the_rate_per_second": {"r²SCAN": 6.3, "HSE06": 6.2, "DD-PBE0": 6.2, "HISS": 6.3, "HSE06, relaxed": 6.3}, "range_in_decades": 0.1, "H's_rate_over_D's": 1.1}, "400 °C": {"prefactor_THz": 130.0, "log10_of_the_rate_per_second": {"r²SCAN": 8.1, "HSE06": 8.0, "DD-PBE0": 8.0, "HISS": 8.0, "HSE06, relaxed": 8.1}, "range_in_decades": 0.1, "H's_rate_over_D's": 1.1}}, "notes": ["Its rates, and H's over D's (in r²SCAN), count the other saddle given too, while the barrier and the prefactor beside them are those of r²SCAN's highest alone. A height over it is from single points at both saddles, as the search left them, with spin tested only at a narrow gap. Relaxed HSE06 takes HSE06's."]}, {"hop": "the proton moves to another O", "saddles_on_the_way": 2, "H_moves_Å": [3.57], "film's_change": {"furthest_move": "Zn by 0.88 Å", "move_over_0.5_Å": "2 Zn", "bonds_broken": "2 Zn–O", "bonds_made": "1 Sn–O and 3 Zn–O"}, "saddle": {"its_unstable_mode_moves_most": "H", "hydrogen": [{"nearest_O_Å": 1.232, "next_O_Å": 1.26, "between_those_O_Å": 2.42, "nearest_O's_metals": "Sn at 2.10 Å (6 O), Zn at 2.14 Å (6 O), In at 2.18 Å (6 O)", "Bader_charge_e": 0.6}], "atoms_within_3.5_Å_of_the_moving_H_xyz": "H 0.00 0.00 0.00; O 0.03 1.10 -0.56; O -0.58 -1.06 0.35; In -2.04 0.42 -0.51; O 2.10 0.20 0.94; Zn 0.27 -2.25 -0.93; Sn 1.30 2.07 0.81; Zn 0.38 0.78 -2.64; O 0.23 1.47 2.36; Zn 1.00 -0.39 2.62; O -0.26 -1.22 -2.63; Zn -1.76 -1.29 1.93; O -2.64 0.56 1.56; O 2.29 -2.32 -0.57; In 3.26 -0.40 -0.69; O -1.97 0.86 -2.74", "imaginary_wavenumber_cm⁻¹": 1156}, "end": {"hydrogen_is": "a hydroxyl", "hydrogen": [{"nearest_O_Å": 1.018, "next_O_Å": 1.61, "between_those_O_Å": 2.62, "nearest_O's_metals": "Zn at 2.00 Å (4 O), Zn at 2.11 Å (4 O), In at 2.23 Å (6 O)", "Bader_charge_e": 0.61}]}, "end_over_the_start_eV": {"r²SCAN": -0.2, "HSE06": -0.14, "DD-PBE0": -0.14, "HISS": -0.07, "HSE06, relaxed": -0.18}, "barrier_eV": {"r²SCAN": 0.93, "HSE06": 1.0, "DD-PBE0": 1.01, "HISS": 1.14, "HSE06, relaxed": 1.02}, "barrier's_range_across_methods": {"eV": 0.21, "percent_of_their_mean": 21}, "zero-point_change_eV": -0.14, "other_saddles_that_slow_it": [{"over_r²SCAN's_highest_eV": {"r²SCAN": -0.13, "HSE06": -0.19, "DD-PBE0": -0.2, "HISS": -0.34}, "imaginary_wavenumber_cm⁻¹": 243, "zero-point_change_eV": -0.02, "prefactor_THz": {"100 °C": 95.0, "250 °C": 110.0, "400 °C": 130.0}}], "rates": {"100 °C": {"prefactor_THz": 1800.0, "log10_of_the_rate_per_second": {"r²SCAN": 2.6, "HSE06": 1.7, "DD-PBE0": 1.5, "HISS": -0.2, "HSE06, relaxed": 1.5}, "range_in_decades": 2.7, "H's_rate_over_D's": 3.7}, "250 °C": {"prefactor_THz": 440.0, "log10_of_the_rate_per_second": {"r²SCAN": 5.6, "HSE06": 5.0, "DD-PBE0": 4.9, "HISS": 3.6, "HSE06, relaxed": 4.8}, "range_in_decades": 2.0, "H's_rate_over_D's": 2.5}, "400 °C": {"prefactor_THz": 240.0, "log10_of_the_rate_per_second": {"r²SCAN": 7.3, "HSE06": 6.8, "DD-PBE0": 6.8, "HISS": 5.8, "HSE06, relaxed": 6.7}, "range_in_decades": 1.5, "H's_rate_over_D's": 2.0}}, "notes": ["Its rates, and H's over D's (in r²SCAN), count the other saddle given too, while the barrier and the prefactor beside them are those of r²SCAN's highest alone. A height over it is from single points at both saddles, as the search left them, with spin tested only at a narrow gap. Relaxed HSE06 takes HSE06's."]}, {"hop": "the proton moves to another O", "saddles_on_the_way": 1, "H_moves_Å": [2.41], "film's_change": {"furthest_move": "Zn by 1.60 Å", "move_over_0.5_Å": "4 Zn, 1 In and 5 O", "bonds_broken": "4 In–O and 7 Zn–O", "bonds_made": "3 In–O, 1 Sn–O and 6 Zn–O"}, "saddle": {"its_unstable_mode_moves_most": "O", "hydrogen": [{"nearest_O_Å": 1.033, "next_O_Å": 1.48, "between_those_O_Å": 2.51, "nearest_O's_metals": "In at 2.08 Å (5 O), Sn at 2.19 Å (6 O)", "Bader_charge_e": 0.63}], "moving_O's_metals": "Zn at 1.93 Å (4 O), Sn at 2.04 Å (6 O), In at 2.10 Å (6 O)", "atoms_within_3.5_Å_of_the_moving_O_xyz": "O 0.00 0.00 0.00; Zn 0.42 -1.79 0.59; Sn 1.01 1.18 1.31; In -1.51 1.26 -0.74; O 1.48 -0.80 2.00; O -0.14 2.69 0.16; H 0.99 1.53 -2.29; O 2.09 -1.99 -0.51; In 1.86 -0.80 -2.15; O 2.86 0.81 0.63; O -0.47 1.32 2.71; O -2.67 -0.38 -1.51; O -2.44 -1.57 1.12; In -1.80 -0.23 2.53; O -0.43 1.93 -2.45; O 1.98 1.28 -2.14; O -2.90 1.00 0.94; O -0.03 -1.75 -2.83", "imaginary_wavenumber_cm⁻¹": 25}, "end": {"hydrogen_is": "a hydroxyl", "hydrogen": [{"nearest_O_Å": 0.996, "next_O_Å": 1.6, "between_those_O_Å": 2.59, "nearest_O's_metals": "Sn at 2.04 Å (6 O), In at 2.14 Å (6 O)", "Bader_charge_e": 0.62}]}, "end_over_the_start_eV": {"r²SCAN": 0.63, "HSE06": 0.64, "DD-PBE0": 0.64, "HISS": 0.6, "HSE06, relaxed": 0.65}, "barrier_eV": {"r²SCAN": 0.93, "HSE06": 0.91, "DD-PBE0": 0.91, "HISS": 0.86}, "barrier's_range_across_methods": {"eV": 0.07, "percent_of_their_mean": 8}, "zero-point_change_eV": -0.03, "rates": {"100 °C": {"prefactor_THz": 99.0, "log10_of_the_rate_per_second": {"r²SCAN": 1.4, "HSE06": 1.8, "DD-PBE0": 1.7, "HISS": 2.3}, "range_in_decades": 0.9, "H's_rate_over_D's": 1.2}, "250 °C": {"prefactor_THz": 86.0, "log10_of_the_rate_per_second": {"r²SCAN": 5.0, "HSE06": 5.2, "DD-PBE0": 5.2, "HISS": 5.6}, "range_in_decades": 0.7, "H's_rate_over_D's": 1.1}, "400 °C": {"prefactor_THz": 80.0, "log10_of_the_rate_per_second": {"r²SCAN": 6.9, "HSE06": 7.1, "DD-PBE0": 7.1, "HISS": 7.4}, "range_in_decades": 0.5, "H's_rate_over_D's": 1.1}}, "notes": ["At the saddle, a run in relaxed HSE06 failed."]}], "notes": ["It also shifts to and from a neighbouring place, over less than 0.2 eV and with too low a barrier back to count as a hop."]}, {"charge": "−1", "start": {"hydrogen_is": "H on metal", "hydrogen": [{"nearest_O_Å": 2.208, "its_metals": "Sn at 1.74 Å (5 O), Zn at 1.94 Å (4 O), In at 2.21 Å (6 O)", "Bader_charge_e": -0.44}]}, "search": "22 relaxations at neighbouring places, 11 NEBs and 15 saddles", "ionising": "It can give electrons to the conduction band, as it becomes a hydroxyl. In r²SCAN the lowest such way found has its top 0.57 eV over the start. That is only an upper bound, and has no rate, since the band lies well over its true edge at this k-point. That way is lower than any hop that was found at this charge, so in r²SCAN it would probably ionise first.", "hops": [{"hop": "H moves among the metals", "saddles_on_the_way": 1, "H_moves_Å": [1.69], "film's_change": {"furthest_move": "O by 1.01 Å", "move_over_0.5_Å": "2 O and 1 Zn", "bonds_broken": "1 Zn–O", "bonds_made": "1 Sn–O and 1 Zn–O"}, "saddle": {"its_unstable_mode_moves_most": "H", "hydrogen": [{"nearest_O_Å": 2.181, "its_metals": "Zn at 1.67 Å (3 O), Sn at 2.07 Å (6 O), Sn at 2.34 Å (5 O)", "Bader_charge_e": -0.46}], "atoms_within_3.5_Å_of_the_moving_H_xyz": "H 0.00 0.00 0.00; Zn 0.07 1.26 1.10; Sn -1.08 0.92 -1.50; O 1.10 0.87 -1.67; O -2.07 -0.67 -0.34; Sn -0.82 -2.17 0.27; O 0.48 -2.02 -1.25; O -0.53 0.01 2.37; O -1.35 2.32 0.15; Sn 2.23 -0.93 -1.25; O 2.35 -1.09 0.81; O 2.05 1.82 1.07; In 1.22 -1.20 2.65; In -2.57 -0.15 1.97; O 0.27 -2.92 1.75; O -0.95 -0.08 -3.34; Sn 2.30 2.40 -1.03", "imaginary_wavenumber_cm⁻¹": 245}, "end": {"hydrogen_is": "H on metal", "hydrogen": [{"nearest_O_Å": 2.131, "its_metals": "Sn at 1.72 Å (6 O), Zn at 1.76 Å (4 O)", "Bader_charge_e": -0.37}]}, "end_over_the_start_eV": {"r²SCAN": 0.54, "HSE06": 0.53, "DD-PBE0": 0.53, "HISS": 0.55}, "barrier_eV": {"r²SCAN": 0.85, "HSE06": 0.88, "DD-PBE0": 0.88, "HISS": 0.95, "HSE06, relaxed": 0.88}, "barrier's_range_across_methods": {"eV": 0.1, "percent_of_their_mean": 11}, "zero-point_change_eV": -0.04, "rates": {"100 °C": {"prefactor_THz": 18.0, "log10_of_the_rate_per_second": {"r²SCAN": 1.8, "HSE06": 1.4, "DD-PBE0": 1.3, "HISS": 0.5, "HSE06, relaxed": 1.4}, "range_in_decades": 1.3, "H's_rate_over_D's": 1.4}, "250 °C": {"prefactor_THz": 14.0, "log10_of_the_rate_per_second": {"r²SCAN": 5.0, "HSE06": 4.7, "DD-PBE0": 4.6, "HISS": 4.0, "HSE06, relaxed": 4.7}, "range_in_decades": 1.0, "H's_rate_over_D's": 1.3}, "400 °C": {"prefactor_THz": 12.0, "log10_of_the_rate_per_second": {"r²SCAN": 6.7, "HSE06": 6.5, "DD-PBE0": 6.5, "HISS": 6.0, "HSE06, relaxed": 6.5}, "range_in_decades": 0.7, "H's_rate_over_D's": 1.2}}, "notes": ["At the end, relaxing in HSE06 led to another structure, with a move of 2.5 Å, so that has no value."]}, {"hop": "H moves among the metals", "saddles_on_the_way": 1, "H_moves_Å": [3.01], "film's_change": {"furthest_move": "O by 1.15 Å", "move_over_0.5_Å": "3 O", "bonds_broken": "1 Sn–O and 2 Zn–O", "bonds_made": "1 Sn–O and 3 Zn–O"}, "saddle": {"its_unstable_mode_moves_most": "H", "hydrogen": [{"nearest_O_Å": 1.923, "its_metals": "Sn at 1.72 Å (6 O), In at 2.23 Å (6 O), Sn at 2.29 Å (6 O)", "Bader_charge_e": -0.35}], "atoms_within_3.5_Å_of_the_moving_H_xyz": "H 0.00 0.00 0.00; Sn -1.71 -0.16 -0.08; O 1.57 1.04 0.38; O -0.71 0.16 -1.97; O -0.83 -1.29 1.51; In 0.28 0.56 2.14; Sn 1.13 1.02 -1.70; O -1.36 1.72 1.41; O 1.64 -2.51 -0.14; In 2.84 -0.87 0.65; O 2.62 -0.41 -1.67; O -0.24 2.85 -1.49; O -2.66 -1.84 -0.73; Zn -0.73 3.20 0.49; O 1.91 -0.76 2.65; O -2.95 1.44 -0.82", "imaginary_wavenumber_cm⁻¹": 218}, "end": {"hydrogen_is": "H on metal", "hydrogen": [{"nearest_O_Å": 2.29, "its_metals": "Sn at 1.88 Å (6 O), In at 1.90 Å (5 O)", "Bader_charge_e": -0.42}]}, "end_over_the_start_eV": {"r²SCAN": 0.13, "HSE06": 0.06, "DD-PBE0": 0.05, "HISS": -0.09, "HSE06, relaxed": 0.05}, "barrier_eV": {"r²SCAN": 0.91, "HSE06": 0.86, "DD-PBE0": 0.87, "HISS": 0.9, "HSE06, relaxed": 0.81}, "barrier's_range_across_methods": {"eV": 0.11, "percent_of_their_mean": 12}, "zero-point_change_eV": -0.03, "rates": {"100 °C": {"prefactor_THz": 110.0, "log10_of_the_rate_per_second": {"r²SCAN": 1.7, "HSE06": 2.4, "DD-PBE0": 2.3, "HISS": 1.9, "HSE06, relaxed": 3.2}, "range_in_decades": 1.4, "H's_rate_over_D's": 1.3}, "250 °C": {"prefactor_THz": 100.0, "log10_of_the_rate_per_second": {"r²SCAN": 5.2, "HSE06": 5.7, "DD-PBE0": 5.7, "HISS": 5.4, "HSE06, relaxed": 6.3}, "range_in_decades": 1.0, "H's_rate_over_D's": 1.2}, "400 °C": {"prefactor_THz": 100.0, "log10_of_the_rate_per_second": {"r²SCAN": 7.2, "HSE06": 7.5, "DD-PBE0": 7.5, "HISS": 7.3, "HSE06, relaxed": 8.0}, "range_in_decades": 0.8, "H's_rate_over_D's": 1.2}}}]}], "note_on_the_runs": "A run of rough relaxations has up to four, with the time of all and the steps of the longest.", "run_times": ["rough r²SCAN relaxations of a search, in our DFT code, 16 runs (151 atoms): 174 to 741 s each on 4 vCPUs (AMD EPYC, Intel Xeon).", "rough r²SCAN bands, with their saddles and descents, in our DFT code, 52 runs (151 atoms): 202 to 4,612 s each on 4 vCPUs (AMD EPYC, Intel Xeon).", "r²SCAN saddle search and single point, in our DFT code, 6 runs (151 atoms): 186 to 991 s each on 8 vCPUs (AMD EPYC, Intel Xeon).", "single points in HSE06, DD-PBE0, HISS, with the search for lower states, in our DFT code, 10 runs (151 atoms): 38 to 65 s each on one H100.", "HSE06 saddle search and single point, in our DFT code, 4 runs (151 atoms): 33 to 60 s each on one H100.", "r²SCAN relaxation and single point, in our DFT code, 5 runs (151 atoms): 150 to 364 s each on 8 vCPUs (AMD EPYC, Intel Xeon).", "HSE06 relaxation and single point, in our DFT code, 5 runs (151 atoms): 21 to 29 s each on one H100.", "the whole cell's rough r²SCAN force constants, by finite differences, in our DFT code, 8 runs (151 atoms): 147 to 173 s each on one H100.", "single points in r²SCAN, HSE06, DD-PBE0, HISS, with the search for lower states, in our DFT code, 3 runs (151 atoms): 38 to 64 s each on one H100."]}